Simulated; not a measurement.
{"material": "amorphous SiO₂/largely crystalline HfO₂ with an oxide layer of 75% Sc and 25% Zr", "family": "dipole layers between amorphous silica and largely crystalline hafnia", "design": {"dopant": "Sc", "codopant": "Zr", "share": 25}, "added_cations_1e14_per_cm2": {"Sc": 5.44, "Zr": 1.81}, "method": "Learned potentials made this structure. NEP89 quenched the two films, and PET-MAD relaxed them, and then, with every mass set to 25 u, melted the middle of the stack at 5000 K, held it at 3200 K for 4.5 ps, cooled it to 1400 K in 9 ps and then to 100 K, and relaxed it. r²SCAN at 500 eV (PAW, Γ point, dipole correction) then relaxed it for up to 12 steps, towards 0.12 eV/Å. Atoms tagged 0 stayed where the potentials put them, and those tagged 2 moved as one body. The undoped stacks' and crystalline oxides' values were calculated beforehand in the DFT code, with the same PAW files. A threshold shift is the vacuum step of a blank, which is the same stack with a layer of HfO₂, less this stack's.", "check_against_measurements": "This method missed its check: for six elements, differences between mean shifts were 0.32 V off, where 0.25 was allowed and predicting no change gives 0.44. That supports a large change's direction, and not its size. The other quantities are unchecked. Measured with Sc alone, in other stacks: −0.05 V for a whole film of its oxide, with fixed charge taken out (Adachi et al., ECS Transactions 11(4), 157, 2007). No measured shift was compared for Zr.", "limits": "There is no silicon channel, gate metal or fixed charge, and the layer was put at the interface by hand. The potentials have no explicit long-range electrostatics. PET-MAD's energies favour large dipoles more than r²SCAN's do, so it probably exaggerates differences between layers. The slab's free faces can set its gap. The melt's height is fixed by an assumed volume for each oxide, which the added thickness mostly repeats.", "note": "This is one small glass. Its step scatters from glass to glass by 0.6 to 1.2 V, depending on the layer, so only the mean of many is a prediction. A state's shares are as the DFT code divides it among the atoms, and another division would give other shares.", "zero_of_the_shifts": "The blank only adds HfO₂ to HfO₂, which should shift nothing, yet its vacuum step lies 0.26 ± 0.05 V from that of the stack with no layer, for an unknown cause. So the zero of these shifts is unsure by about that much, and those from the blank were mostly more negative than the measured ones. This layer's mean shift is negative from the blank and positive from the stack with no layer, so the calculation doesn't show which way it moves a threshold.", "threshold_shift_of_all_cells_V": {"mean": -0.124, "standard_error": 0.065, "cells": 127, "mean_from_the_stack_with_no_layer": 0.14}, "r2SCAN": {"vacuum_step_hafnia_less_silica_eV": -0.633, "slab_gap_eV": 3.623, "highest_filled_state_shares": {"O": 0.96, "Si": 0.0, "Hf": 0.04, "Sc": 0.0, "Zr": 0.0}, "lowest_empty_state_shares": {"O": 0.31, "Si": 0.01, "Hf": 0.26, "Sc": 0.41, "Zr": 0.02}, "threshold_shift_V": -0.828, "largest_force_left_eV_per_angstrom": 0.077, "dopants": {"Sc": {"effective_coordination_number": 4.75, "oxygen_bond_angstrom": 2.059, "share_of_its_oxygens_on_Si": 0.32, "share_of_its_oxygens_on_Hf": 0.76}, "Zr": {"effective_coordination_number": 5.06, "oxygen_bond_angstrom": 2.057, "share_of_its_oxygens_on_Si": 0.6, "share_of_its_oxygens_on_Hf": 0.2}}, "Si_O_Si_bridges": 42, "oxygens_on_one_Si": 12, "O_O_bonds": 0}, "structure_from_the_learned_potentials": {"cell_angstrom": [10.5, 10.5, 29.0], "elements": "O Si O O O O O O O O O O O Si Si Si O O Si Si O O O O Si Si O Si Si O Si O Si O O O O Si O Si Si O O O Si O O O O O Si O O O O O O O Si O Si O Si O O Si Si Si Si O O O Hf O O Hf Hf O O O O O O O O O O O O Hf O O O Hf O Hf O O O O O O Hf O Hf O O Hf Hf Hf O O Hf O O O Hf Hf O O O O Hf O Hf Hf O Hf O Hf O Hf O O Hf Hf O O O Hf O O O Hf O O O Sc O O Sc O Zr O O Sc Zr O O Sc Sc O Sc O O", "tags": "011001110001000011001101111100011001001110000010100101100001111000110011111211222221112122211112112122211122112122221122112121221122211222111212111111111111111111111", "positions_angstrom": [[9.02, 7.674, 6.162], [0.866, 0.51, 14.42], [2.984, 8.952, 12.67], [6.569, 7.898, 8.772], [5.704, 0.952, 7.814], [3.812, 0.772, 12.159], [5.825, 0.152, 18.349], [2.593, 1.91, 9.615], [7.184, 9.766, 6.224], [5.627, 4.313, 5.596], [6.888, 3.154, 7.48], [1.084, 3.408, 11.311], [9.786, 10.264, 6.122], [10.114, 6.482, 6.5], [3.222, 9.884, 6.442], [6.782, 3.162, 5.852], [9.797, 0.184, 14.457], [0.741, 5.897, 10.46], [4.653, 4.762, 6.862], [9.652, 3.538, 6.136], [5.729, 6.14, 10.521], [5.109, 5.363, 12.982], [3.261, 10.345, 7.994], [5.904, 2.755, 9.861], [6.3, 5.671, 11.951], [2.204, 6.127, 9.806], [2.055, 10.074, 10.454], [2.207, 7.588, 12.269], [9.175, 4.836, 8.758], [6.327, 1.685, 5.362], [5.993, 0.391, 6.29], [7.142, 9.903, 10.364], [2.513, 10.355, 12.001], [0.166, 2.249, 5.995], [3.303, 5.57, 6.437], [10.026, 5.197, 12.705], [5.41, 5.811, 7.827], [2.508, 6.942, 6.854], [7.039, 0.118, 13.082], [6.761, 2.766, 11.247], [7.792, 8.705, 9.463], [2.224, 7.022, 8.447], [3.272, 8.268, 6.362], [9.987, 6.098, 8.092], [8.67, 9.215, 6.652], [1.891, 0.118, 5.821], [8.584, 7.653, 10.391], [4.352, 3.371, 7.698], [7.994, 1.717, 11.234], [10.084, 5.055, 5.69], [0.534, 0.724, 6.524], [9.455, 4.187, 10.203], [1.067, 7.062, 6.143], [3.502, 3.321, 11.788], [7.193, 4.266, 11.746], [8.748, 9.251, 8.274], [8.274, 3.358, 5.281], [9.363, 3.619, 7.72], [5.638, 2.512, 8.287], [5.783, 2.318, 12.43], [7.809, 0.128, 11.664], [2.969, 6.926, 11.002], [0.061, 4.654, 11.258], [4.597, 10.316, 5.722], [0.81, 0.624, 8.154], [6.348, 6.304, 9.027], [2.495, 3.256, 10.507], [4.232, 2.215, 12.721], [2.168, 0.381, 9.044], [7.698, 5.417, 9.022], [3.251, 1.463, 17.564], [2.77, 4.606, 9.614], [2.725, 2.831, 16.203], [7.815, 9.484, 15.565], [8.772, 3.604, 17.984], [2.01, 0.684, 23.287], [1.933, 4.318, 19.493], [0.151, 3.708, 20.081], [3.759, 7.082, 23.718], [3.759, 9.89, 23.659], [7.258, 9.891, 23.667], [7.261, 1.833, 23.717], [3.76, 4.64, 23.664], [9.659, 8.872, 17.696], [6.989, 5.761, 19.68], [3.731, 3.484, 19.997], [9.0, 4.687, 21.711], [1.459, 3.593, 17.565], [9.009, 7.408, 21.903], [9.009, 0.686, 23.289], [5.508, 9.935, 21.705], [7.259, 3.166, 20.019], [4.158, 8.675, 19.79], [5.583, 4.2, 19.529], [6.386, 1.24, 16.058], [2.01, 5.934, 23.291], [1.402, 9.619, 15.093], [4.066, 6.863, 15.544], [8.999, 9.935, 21.705], [4.242, 9.572, 16.424], [7.258, 4.642, 23.672], [5.509, 4.686, 21.71], [5.511, 0.685, 23.291], [9.589, 7.401, 14.34], [7.51, 1.942, 18.028], [2.006, 6.171, 19.087], [3.76, 1.83, 23.717], [0.26, 3.271, 22.191], [2.689, 8.351, 15.937], [0.712, 7.513, 18.45], [2.007, 4.682, 21.709], [0.243, 8.643, 20.06], [3.762, 8.52, 22.188], [2.01, 2.156, 21.9], [5.51, 7.407, 21.906], [2.007, 9.931, 21.704], [3.844, 10.227, 18.334], [8.997, 9.514, 19.548], [0.258, 9.89, 23.657], [0.261, 7.082, 23.717], [4.211, 4.31, 16.084], [9.605, 4.602, 15.346], [0.26, 8.519, 22.187], [6.126, 7.727, 17.495], [7.26, 3.276, 22.194], [8.84, 4.774, 19.609], [7.261, 7.084, 23.72], [3.76, 3.271, 22.191], [9.742, 6.22, 18.719], [5.409, 5.964, 16.697], [0.262, 1.831, 23.716], [9.008, 5.937, 23.294], [5.512, 2.158, 21.905], [7.327, 8.546, 20.027], [7.901, 0.907, 14.706], [5.511, 5.936, 23.295], [9.01, 2.159, 21.903], [0.259, 4.641, 23.662], [7.573, 2.902, 14.319], [5.724, 7.479, 19.472], [8.634, 0.838, 19.17], [2.01, 7.405, 21.901], [1.874, 4.392, 14.903], [7.259, 8.525, 22.191], [0.678, 7.954, 12.047], [1.385, 0.607, 12.897], [8.872, 1.6, 16.515], [8.094, 4.798, 13.978], [4.049, 2.56, 14.315], [2.246, 6.649, 13.61], [3.621, 5.21, 14.229], [9.146, 9.776, 11.98], [9.228, 7.822, 12.253], [1.157, 1.802, 15.359], [7.459, 6.524, 12.727], [5.9, 3.147, 15.528], [0.495, 5.854, 14.667], [1.01, 7.122, 16.267], [2.264, 8.881, 17.794], [9.706, 8.898, 15.689], [6.219, 9.646, 16.67], [4.71, 5.818, 18.6], [10.104, 3.132, 16.614], [6.019, 3.429, 17.68], [6.715, 5.12, 15.471]]}, "structure_after_r2SCAN": {"cell_angstrom": [10.5, 10.5, 29.0], "elements": "O Si O O O O O O O O O O O Si Si Si O O Si Si O O O O Si Si O Si Si O Si O Si O O O O Si O Si Si O O O Si O O O O O Si O O O O O O O Si O Si O Si O O Si Si Si Si O O O Hf O O Hf Hf O O O O O O O O O O O O Hf O O O Hf O Hf O O O O O O Hf O Hf O O Hf Hf Hf O O Hf O O O Hf Hf O O O O Hf O Hf Hf O Hf O Hf O Hf O O Hf Hf O O O Hf O O O Hf O O O Sc O O Sc O Zr O O Sc Zr O O Sc Sc O Sc O O", "tags": "011001110001000011001101111100011001001110000010100101100001111000110011111211222221112122211112112122211122112122221122112121221122211222111212111111111111111111111", "positions_angstrom": [[9.02, 7.674, 6.162], [1.021, 0.427, 14.366], [3.105, 8.902, 12.637], [6.569, 7.898, 8.772], [5.704, 0.952, 7.814], [3.987, 0.694, 12.027], [6.009, -0.016, 18.286], [2.617, 1.897, 9.602], [7.184, 9.766, 6.224], [5.627, 4.313, 5.596], [6.888, 3.154, 7.48], [1.13, 3.385, 11.288], [9.786, 10.264, 6.122], [10.114, 6.482, 6.5], [3.222, 9.884, 6.442], [6.782, 3.162, 5.852], [9.96, 0.087, 14.354], [0.793, 5.882, 10.448], [4.653, 4.762, 6.862], [9.652, 3.538, 6.136], [5.764, 6.132, 10.532], [5.225, 5.277, 12.966], [3.261, 10.345, 7.994], [5.906, 2.736, 9.86], [6.394, 5.634, 11.933], [2.253, 6.109, 9.793], [2.114, 10.038, 10.428], [2.294, 7.557, 12.236], [9.175, 4.836, 8.758], [6.327, 1.685, 5.362], [5.993, 0.391, 6.29], [7.146, 9.87, 10.357], [2.661, 10.301, 11.945], [0.166, 2.249, 5.995], [3.303, 5.57, 6.437], [10.102, 5.151, 12.678], [5.41, 5.811, 7.827], [2.508, 6.942, 6.854], [7.107, 0.096, 13.045], [6.821, 2.746, 11.213], [7.807, 8.682, 9.462], [2.224, 7.022, 8.447], [3.272, 8.268, 6.362], [9.987, 6.098, 8.092], [8.67, 9.215, 6.652], [1.891, 0.118, 5.821], [8.612, 7.627, 10.373], [4.352, 3.371, 7.698], [8.039, 1.684, 11.164], [10.084, 5.055, 5.69], [0.534, 0.724, 6.524], [9.494, 4.184, 10.186], [1.067, 7.062, 6.143], [3.544, 3.241, 11.798], [7.283, 4.24, 11.676], [8.748, 9.251, 8.274], [8.274, 3.358, 5.281], [9.363, 3.619, 7.72], [5.638, 2.512, 8.287], [5.874, 2.336, 12.435], [7.854, 0.103, 11.622], [3.04, 6.924, 10.949], [0.115, 4.632, 11.23], [4.597, 10.316, 5.722], [0.81, 0.624, 8.154], [6.348, 6.304, 9.027], [2.548, 3.233, 10.509], [4.326, 2.126, 12.683], [2.168, 0.381, 9.044], [7.698, 5.417, 9.022], [3.433, 1.312, 17.48], [2.831, 4.589, 9.626], [2.891, 2.689, 16.152], [8.002, 9.383, 15.491], [8.983, 3.444, 17.91], [2.256, 0.443, 23.201], [2.159, 4.134, 19.427], [0.385, 3.493, 20.0], [4.005, 6.842, 23.633], [4.005, 9.648, 23.574], [7.504, 9.65, 23.581], [7.507, 1.592, 23.632], [4.006, 4.399, 23.579], [9.858, 8.689, 17.635], [7.228, 5.568, 19.607], [3.962, 3.286, 19.908], [9.246, 4.446, 21.625], [1.642, 3.462, 17.498], [9.254, 7.167, 21.818], [9.255, 0.445, 23.204], [5.754, 9.694, 21.62], [7.483, 2.957, 19.925], [4.384, 8.487, 19.701], [5.813, 4.02, 19.459], [6.57, 1.116, 16.009], [2.256, 5.693, 23.206], [1.57, 9.554, 15.053], [4.183, 6.735, 15.516], [9.244, 9.694, 21.62], [4.426, 9.447, 16.362], [7.503, 4.401, 23.587], [5.754, 4.445, 21.624], [5.757, 0.444, 23.205], [9.715, 7.325, 14.288], [7.732, 1.794, 17.956], [2.238, 5.986, 18.994], [4.005, 1.59, 23.631], [0.506, 3.03, 22.106], [2.862, 8.271, 15.873], [0.934, 7.325, 18.372], [2.253, 4.441, 21.623], [0.472, 8.42, 19.981], [4.007, 8.279, 22.103], [2.256, 1.915, 21.814], [5.756, 7.166, 21.82], [2.253, 9.69, 21.618], [4.028, 10.079, 18.291], [9.228, 9.33, 19.483], [0.503, 9.649, 23.571], [0.506, 6.842, 23.631], [4.366, 4.175, 16.013], [9.743, 4.538, 15.304], [0.506, 8.278, 22.102], [6.301, 7.575, 17.409], [7.506, 3.035, 22.108], [9.079, 4.589, 19.539], [7.507, 6.843, 23.634], [4.006, 3.03, 22.105], [9.982, 6.012, 18.621], [5.543, 5.826, 16.647], [0.507, 1.59, 23.63], [9.254, 5.696, 23.209], [5.758, 1.917, 21.82], [7.577, 8.338, 19.938], [8.075, 0.807, 14.657], [5.757, 5.694, 23.21], [9.256, 1.918, 21.818], [0.504, 4.4, 23.577], [7.751, 2.811, 14.272], [5.954, 7.305, 19.399], [8.836, 0.638, 19.054], [2.256, 7.164, 21.816], [2.001, 4.316, 14.861], [7.505, 8.284, 22.106], [0.768, 7.95, 12.03], [1.582, 0.588, 12.865], [9.08, 1.472, 16.427], [8.22, 4.725, 13.962], [4.136, 2.367, 14.286], [2.358, 6.57, 13.531], [3.723, 5.141, 14.197], [9.195, 9.748, 11.915], [9.308, 7.797, 12.223], [1.295, 1.717, 15.302], [7.56, 6.482, 12.7], [6.056, 3.015, 15.47], [0.623, 5.78, 14.615], [1.178, 7.036, 16.187], [2.462, 8.741, 17.737], [9.889, 8.802, 15.649], [6.4, 9.508, 16.605], [4.931, 5.65, 18.564], [10.3, 3.03, 16.522], [6.224, 3.284, 17.59], [6.849, 5.011, 15.417]]}, "run_times": ["melt and quench of 2 cells with the learned potential PET-MAD, 64 runs (165 atoms): 1,986 to 4,777 s each on 4 vCPUs (AMD EPYC, Intel Xeon).", "r²SCAN relaxation, 128 runs (165 atoms): 116 to 967 s each on 16 vCPUs (AMD EPYC, Intel Xeon).", "HSE06 single point, 4 runs (165 atoms): 430 to 681 s each on 16 vCPUs (AMD EPYC)."]}